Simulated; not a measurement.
{"material": "amorphous Si₁₇As₁₁Se₇₂", "family": "chalcogenide glasses", "design": {"Ge": 0, "As": 11, "Sb": 0, "Si": 17, "Ga": 0, "chalcogens": {"Se": 100}}, "nominal_atomic_percent": {"Si": 17, "As": 11, "Se": 72.0}, "method": "A learned potential (a NEP fitted to r²SCAN-D3) cooled 16 melts of about 400 atoms from 1400 K at 0.5 K/ps in LAMMPS. The melts were cooled under 0.1 GPa, which was then released. The densities and neighbours are the potential's, at 300 K, over the 16 that stayed amorphous. The mean coordination counts an atom's neighbours, which lie within 1.18 times the sum of the covalent radii. The neighbours are counted in the same way. The rest are means over small cells, which the potential quenched faster. r²SCAN-D3 in the DFT code relaxed the atoms without spin, in a cell whose volume the potential had set, and HSE06 was run on the result. A gap lies between a cell's highest filled and lowest empty levels at Γ. The gap without tail states leaves about four orbitals per hundred atoms out of each band. The formation energy is from the elements' crystals, with no correction. The quench is many orders of magnitude faster than any real melt's, and the glass has no hydrogen or pores, so a deposited film may be denser or lighter. This composition may crystallise or unmix when it is really melted. In tests r²SCAN-D3 lowered the potential's resting cells by 20 to 75 meV/atom, so the potential's structures are approximate.", "check_against_measurements": {"summary": "This method's density was compared with 44 bulk chalcogenide glasses. It was 5% low on average and 12% low at worst, and a change between any two was off by 4.4% (root mean square). Between like glasses of one series it did no better than keeping the volume of an atom constant. The error follows the composition, for a reason that is unchecked. Ge–As–Se glasses with at most 25% Ge and at least 60% Se were 6 to 10% too light and GeS₂ 12%, while selenides with 33 to 40% Ge were within 2%, glasses with Ga within about 3%, and tellurides 0 to 5% too light. The number density is the same quantity over the known mean mass, so it has the same errors. No deposited film was compared, and nor was any gap, formation energy or coordination number.", "properties": {"density": {"bar": "met", "least_change_taken_as_resolved": "13%"}, "number density": {"bar": "met", "least_change_taken_as_resolved": "13%"}}}, "density_g_per_cm3": {"mean": 3.608, "standard_error": 0.011}, "atoms_per_nm3": {"mean": 31.091, "standard_error": 0.097}, "mean_coordination": {"mean": 2.455, "standard_error": 0.001}, "formation_energy_ev_per_atom": {"mean": -0.206, "standard_error": 0.004}, "r2scan_gap_ev": {"mean": 1.007, "standard_error": 0.236}, "r2scan_gap_without_tail_states_ev": {"mean": 1.951, "standard_error": 0.059}, "hse06_gap_ev": {"mean": 1.462, "standard_error": 0.321}, "hse06_gap_without_tail_states_ev": {"mean": 2.558, "standard_error": 0.07}, "each_glass_density_g_per_cm3": [3.595, 3.591, 3.607, 3.63, 3.693, 3.647, 3.666, 3.619, 3.55, 3.577, 3.628, 3.64, 3.517, 3.57, 3.571, 3.622], "neighbours": {"As": {"As": {"number": 0.02, "distance_angstrom": 2.527}, "Si": {"number": 0.003, "distance_angstrom": 2.343}, "Se": {"number": 3.014, "distance_angstrom": 2.441}}, "Si": {"As": {"number": 0.002, "distance_angstrom": 2.343}, "Se": {"number": 3.998, "distance_angstrom": 2.292}}, "Se": {"As": {"number": 0.461, "distance_angstrom": 2.441}, "Si": {"number": 0.944, "distance_angstrom": 2.292}, "Se": {"number": 0.596, "distance_angstrom": 2.367}}}, "small_cells": {"asked": 6, "relaxed": 6, "with_hse06": 6, "whose_relaxation_ended_early": 0, "with_crystalline_order": 0}, "run_times": ["a learned potential's quench at 0.5 K/ps in LAMMPS, 4 melts to a run, 4 runs (400 atoms): 5,952 to 6,077 s each on 4 vCPUs (AMD EPYC).", "a learned potential's quench of 6 small cells in LAMMPS (79 atoms): 188 s on 4 vCPUs (Intel Xeon).", "r²SCAN-D3 relaxation, 6 runs (77 to 81 atoms): 189 to 646 s each on 16 vCPUs (AMD EPYC, Intel Xeon).", "r²SCAN-D3 single point, 6 runs (77 to 81 atoms): 8 to 22 s each on 16 vCPUs (AMD EPYC, Intel Xeon).", "HSE06 single point (79 atoms): 301 s on 16 vCPUs (AMD EPYC).", "HSE06 single point, 5 runs (77 to 81 atoms): 27 to 68 s each on 16 vCPUs (AMD EPYC, Intel Xeon)."]}